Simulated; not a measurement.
{"formula": "Ca2AgGe2", "space_group": "C2/m", "property": "electric field gradients and quadrupole couplings", "method": {"name": "r²SCAN", "program": "dft", "known_error": "In our tests on 74 crystals, 83 quadrupole couplings of various elements lay typically 10% from the measured ones, and within 25% four times in five, though small ones can be far off."}, "notes": ["The gradients are for atoms at rest. Vzz is the tensor's principal value of largest size. A coupling is the size of eQVzz/h, for the isotope's tabulated quadrupole moment Q (Stone, IAEA, INDC(NDS)-0833, 2021). A site's number counts its element's sites in the structure's order."], "caution": "Some of these results are doubtful; see the notes after them.", "values": {"sites": {"Ca1": {"Vzz_1e21_V_per_m2": 1.28, "asymmetry": 0.11, "Vzz_axis": "at 50° to its shortest bond (to Ag)", "isotope": "43Ca", "quadrupole_coupling_size_MHz": 1.26, "highest_NQR_line_MHz": 0.27}, "Ca2": {"Vzz_1e21_V_per_m2": -0.87, "asymmetry": 0.93, "Vzz_axis": "towards a neighbouring Ge", "isotope": "43Ca", "quadrupole_coupling_size_MHz": 0.861, "highest_NQR_line_MHz": 0.167}, "Ag": {"Vzz_1e21_V_per_m2": 7.85, "asymmetry": 0.47}, "Ge1": {"Vzz_1e21_V_per_m2": 6.3, "asymmetry": 0.42, "isotope": "73Ge", "quadrupole_coupling_size_MHz": 29.9, "highest_NQR_line_MHz": 4.9}, "Ge2": {"Vzz_1e21_V_per_m2": 6.55, "asymmetry": 0.36, "isotope": "73Ge", "quadrupole_coupling_size_MHz": 31.0, "highest_NQR_line_MHz": 5.12}}}, "structure": {"cell": {"a": 10.843, "b": 4.482, "c": 10.698, "beta": 118.26}, "sites": [["Ca", "4i", 0.016, 0, 0.3299], ["Ca", "4i", 0.1864, 0, 0.1055], ["Ag", "4i", 0.2727, 0, 0.6515], ["Ge", "4i", 0.3699, 0, 0.437], ["Ge", "4i", 0.4803, 0, 0.1091]], "relaxed_in": "r²SCAN", "starting_structure": "a calculated one from the Alexandria database"}, "ground_state": {"method": "r²SCAN", "program": "dft", "energy_above_hull_meV_per_atom": 9, "magnetic_order": "none"}, "notes_on_the_results": {"notes": ["At Ag, Ge1 and Ge2, a coarser mesh of k-points may change the gradient by up to a quarter, or by 0.04 × 10²¹ V/m² where it is small.", "Where the asymmetry is near 1, Vzz's sign and axis say little."]}, "run_times": {"this_property": ["r²SCAN single point with electric field gradients, 2 runs (10 atoms): 24 s (960 k-points) and 37 s (1,920 k-points) on 16 vCPUs (AMD EPYC)."]}}